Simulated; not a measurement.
{"formula": "Rb4LaAc3S8", "space_group": "R-3m", "property": "Bader charges", "method": {"name": "r²SCAN+rVV10, with Bader's analysis of the density", "program": "our DFT code", "known_error": "In our tests on over 100 crystals, our DFT code's and VASP's mean charges of an element differed by 0.01 e in the median, and by about 0.3 e at most, in perchlorates, where our DFT code's match a calculation with all the electrons."}, "notes": ["A Bader charge is not an oxidation state: in a salt it's usually smaller, and in an alloy it also counts how the atoms share the space.", "Our own script averages the atoms' charges, and gives any maximum of the density on a bond between two like atoms of a non-metal or metalloid to those atoms.", "The values leave out spin–orbit coupling.", "The remaining notes are on the crystal's structure and ground state.", "The gap in r²SCAN+rVV10 is typically 20 to 30% too narrow, by our tests."], "structure": {"cell": {"a": 8.803, "c": 22.858}, "sites": [["Rb", "3a", 0, 0, 0], ["Rb", "9e", 0.5, 0, 0], ["La", "3b", 0, 0, 0.5], ["Ac", "9d", 0.5, 0, 0.5], ["S", "6c", 0, 0, 0.236], ["S", "18h", 0.1634, 0.8366, 0.5681]], "relaxed_in": "r²SCAN+rVV10", "starting_structure": "a calculated one from the Alexandria database"}, "values": {"mean_charges_e": {"Rb": 0.8, "La": 1.94, "Ac": 2.06, "S": -1.42}, "mean_basin_volumes_Å3": {"Rb": 29.0, "La": 22.0, "Ac": 25.2, "S": 37.2}}, "ground_state": {"method": "r²SCAN+rVV10", "program": "our DFT code", "energy_above_hull_meV_per_atom": 3, "magnetic_order": "none"}, "run_times": {"this_property": ["Our DFT code, r²SCAN+rVV10 single point with Bader charges (16 atoms, 108 k-points): 9 s on 16 vCPUs (AMD EPYC)."]}}